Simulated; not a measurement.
{"formula": "HfVSi", "space_group": "I4/mmm", "property": "magnetic moments under pressure", "method": {"name": "r²SCAN, from cells of slightly less and more volume with the shape and atoms relaxed, at 0 K", "program": "dft", "known_error": "In our tests of r²SCAN on three strongly magnetic metals, the net moment's fall with pressure was within 12% of the measured one in two of them, but three times too small in YFe₂, and in 29 crystals whose d ln m/d ln V was 1 or more, another meta-GGA found no magnetic order in half, and typically differed by a factor of two in the rest."}, "notes": ["The values leave out spin–orbit coupling."], "caution": "The crystal's structure or ground state is in some doubt; see the notes after the results.", "values": {"log_moment_slope_with_log_volume": 12.1, "hydrostatic_bulk_modulus_GPa": 152}, "structure": {"cell": {"a": 3.665, "c": 14.221}, "sites": [["Hf", "4e", 0, 0, 0.1774], ["V", "4c", 0, 0.5, 0], ["Si", "4e", 0, 0, 0.3729]], "relaxed_in": "r²SCAN", "starting_structure": "a guess, made by putting other elements into a known structure and scaling its cell"}, "ground_state": {"method": "r²SCAN", "program": "dft", "energy_above_hull_meV_per_atom": 18, "magnetic_order": "antiferromagnetic", "kind_of_order_is_decided_in_this_method": false}, "notes_on_the_results": {"notes": ["With 2% less and more volume (steps of 0.02 in ln V), and the shape and atoms relaxed, in the same magnetic order, the pressure changes by +3.17 and −2.91 GPa, which is a bulk modulus of 152 GPa. Each 1% of volume changes a by 0.36% and c by 0.28%.", "The integral of the spin density's size, which is 0.27 μB per atom, changes by −27.05% when squeezed and by +21.42% when stretched, so d ln m/d ln V is 12.12.", "The remaining notes are on the crystal's structure and ground state.", "The crystal lies 18 meV per atom above another structure of this formula, one from the Materials Project in space group P4/nmm.", "The magnetic order is undecided, since the lowest states are too close to rank with confidence. Only some starts reach its moments, and DFT often gives such a metal moments that the real one lacks, so this one's may not be real."]}, "run_times": {"this_property": ["r²SCAN relaxation in a fixed cell, 6 runs (12 atoms, 484 k-points, spin-polarised): from 42 s (2 steps) to 91 s (4 steps) on 16 vCPUs (Intel Xeon), summing to 5.8 min."]}}